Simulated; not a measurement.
{"film": "amorphous InGaZnO₄ (cooled at 270 K/ps)", "defect": "an oxygen vacancy", "method": "Plane-wave PAW DFT in VASP 6.6.1, with the potentials In_d, Ga_d_GW, Zn, O and H, at 450 eV, in a periodic amorphous cell of about 72 metal atoms, made self-consistent at the one k-point (¼, ¼, ¼). Each run begins with a rough one in PBEsol, which in a charged cell gives a BRMIX warning, as it starts from neutral atoms. Every run is a single point at a structure that r²SCAN relaxed in our DFT code, in a cell that a learned potential had quenched. A defect's structure is a minimum from a search about one site. It needn't be the lowest there, nor its charge the stable one. The cell has one defect for about 100 O, and a uniform background cancels any charge. Its O are matched to the perfect film's by the least movement, which also names any vacant site, and a distance from the defect is from the nearest of that site and its H. r²SCAN and LAK are meta-GGAs, and HSE06 is a screened hybrid. A shift is a core electron's binding energy, as XPS sees it, less its element's mean in the perfect cell. An initial-state shift has no hole, and is that of the depth of r²SCAN's 1s level, for the metals too. A shift with the hole comes from the cost in total energy of taking an electron from one atom's O 1s, In 3d, Ga 2p or Zn 2p shell and out of the cell, while the valence electrons relax, without spin, and the atoms and the other core electrons are held. That cost less the 1s level's depth is set against its mean over eight O, or two atoms of that metal, drawn at random from the perfect cell, and the difference is added to the initial-state shift. A defect's cell is aligned with the perfect one on the levels of the half of the atoms that lie furthest from the defect. The atoms described are any hydroxyl's O, the nearest metal to any H on metal and, where electrons are trapped, the nearby metal or pair of metals whose spheres gain most s electrons in r²SCAN. Beside an H, those must also match the metals that hold the electrons in our DFT code. If that leaves no O or no metal, the most changed one is added, which is that within 4 Å whose 1s level the defect moves most, up or down. In, Ga and Zn count as bonded to O within 2.65, 2.35 and 2.5 Å, and to H within 2.45, 2.2 and 2.25, and H to O within 1.3.", "film's_making": "The film is modelled by 8 cubic, periodic and stoichiometric cells of 168 atoms, with no surface and no hydrogen of their own. A learned potential cooled each from a melt, at 270 K/ps from 1,900 to 700 K, at no pressure. r²SCAN relaxed the cells to zero pressure, though a cube keeps a shear stress of about 1 GPa, and aged them: it put a vacancy (neutral, and +2) or a proton at each O, or a hydride beside each metal atom, relaxed, undid that and relaxed again, and kept any form that was over 0.04 eV lower with no O–O or metal–metal bond. A wider search can still find lower ones. A sputtered or ALD film isn't made so, and its structure may differ.", "known_errors": "An initial-state shift can have the wrong sign beside a defect: in our first 450 or so defects, r²SCAN's hole added 0.4 to 1.0 eV at a hydroxyl, and took 0.3 to 1.0 eV from a metal with trapped electrons, 0.2 ± 0.1 from a hydride's metal and 0.1 ± 0.2 from an O beside a vacancy. Beside a charged defect that was alone, with no free carriers, the shifts would be roughly 0.2 eV higher for each positive charge and lower for each negative one, which can be 100% of them, and that isn't added. The few drawn atoms leave the zero of the shifts with a hole unsure by about 0.04 eV, or 8% of a shift of 0.5 eV. In five defects' cells, a cutoff of 600 eV or four k-points moved r²SCAN's shifts by at most 0.01 eV, or 2% of their mean size. Between gases, such shifts were within about 5% of those of PySCF with all electrons, though each metal had only two or three gases. No larger cell was tried, and no second code has repeated a film.", "lab_check": "Against hydroxyls' measured O 1s shifts in eight crystalline hydroxides and oxyhydroxides, r²SCAN's were 14% (0.16 eV) off on average, mostly too small, which passes our bar of 25%. LAK's and HSE06's were 12% off. In amorphous InGaZnO₄, ZnGa₂O₄ and ZnAl₂O₄, seven separations of O 1s from a metal's line, less the same in that metal's own oxide, were 92% (0.23 eV) off in r²SCAN, which misses that bar, though the sources themselves scatter by 0.1 to 0.3 eV. The shifts of metal–metal bonds in GaSe and InSe had the right sign and were 33% too small, but are too few for a test. No shift at a vacancy or a hydride was checked.", "series": "XPS shifts: oxygen vacancies in amorphous InGaZnO₄ (cooled at 270 K/ps)", "cell": {"name": "cell 3, site 91", "atoms_with_no_defect": "In24 Ga24 Zn24 O96", "side_Å": 13.01, "film's_density_g/cm³": 5.75}, "charge": "+2", "metals_about_the_vacant_site_in_the_perfect_film": "InGaZn2", "atoms_within_4_Å_of_the_defect_or_described_below,_by_their_numbers_in_this_cell,_xyz_in_Å": "the vacant site: 0.00 0.00 0.00; O 140: -0.02 1.21 -1.47; In 15: 1.53 0.10 1.81; Zn 57: 1.79 -0.92 -1.34; O 81: 0.19 -1.52 2.14; Ga 37: -1.49 2.02 -0.79; O 151: 0.44 -2.38 -1.07; O 114: 2.44 -1.24 0.48; Zn 70: -0.40 0.00 -2.99; O 131: -2.84 1.18 0.06; O 150: 2.18 1.87 1.11; Zn 64: 1.14 -2.82 0.88; O 72: 2.60 0.78 -1.66; O 75: -0.96 2.98 0.74; Zn 66: -1.65 -2.51 -1.18; O 110: -1.89 -1.00 -2.46; Ga 25: 1.49 2.24 -1.97; O 89: 0.24 1.06 3.25; O 116: -2.42 -2.45 0.58; O 90: -2.27 0.03 2.74; In 17: -1.38 2.11 2.57; In 0: -3.49 -0.64 0.95; Ga 44: -0.80 -0.90 3.55", "atoms": [{"line": "O 1s of atom 150", "is": "the most changed O within 4 Å", "neighbours_(and_how_many_O_each_metal_has)": "Zn at 1.89 Å (4 O), Zn at 1.95 Å (5 O), In at 2.02 Å (5 O)", "from_the_defect_Å": 3.09, "in_the_perfect_film": "Zn at 1.84 Å (3 O), Zn at 1.94 Å (5 O), In at 2.03 Å (6 O)", "moved_from_there_Å": 0.16, "initial-state_shift_in_r²SCAN_eV": -0.88, "of_which_the_change_from_the_perfect_film_eV": 0.37, "shift_with_the_hole_eV": {"r²SCAN": -0.94, "LAK": -0.99, "HSE06": -1.0}}, {"line": "Zn 2p of atom 57", "is": "the most changed metal within 4 Å", "neighbours": "O at 1.91, 1.96, 2.00 and 2.08 Å; nearest metal Zn at 2.89 Å", "from_the_defect_Å": 2.42, "in_the_perfect_film": "O at 1.92, 1.99, 2.01, 2.17 and 2.24 Å; nearest metal Zn at 2.97 Å", "moved_from_there_Å": 0.28, "initial-state_shift_in_r²SCAN_eV": 0.41, "of_which_the_change_from_the_perfect_film_eV": 0.46, "shift_with_the_hole_eV": {"r²SCAN": 0.28, "LAK": 0.29, "HSE06": 0.28}}], "other_atoms_within_4_Å": {"columns": "the atom (and its neighbours), its distance from the defect in Å, its initial-state shift in r²SCAN, and the change in that from the perfect film, in eV", "rows": ["O 140 (Ga2Zn) 1.91 0.34 -0.06", "In 15 (5 O, was 6 O) 2.37 -0.53 0.40", "O 81 (InGaZn, was In2GaZn) 2.63 -0.48 0.19", "Ga 37 (4 O) 2.63 0.04 0.18", "O 151 (GaZn3) 2.65 0.36 0.26", "O 114 (In2Zn2) 2.78 0.06 0.29", "Zn 70 (3 O, was 4 O) 3.02 0.83 0.01", "O 131 (In2Ga) 3.08 -0.19 0.06", "Zn 64 (5 O) 3.17 -0.37 -0.05", "O 72 (GaZn3) 3.18 -0.34 -0.06", "O 75 (InGa2) 3.21 0.18 -0.11", "Zn 66 (4 O) 3.23 0.23 0.34", "O 110 (InZn3) 3.26 0.06 -0.25", "Ga 25 (4 O) 3.34 -0.08 0.12", "O 89 (In2Ga2) 3.42 -0.18 -0.11", "O 116 (In2Zn) 3.49 -0.09 0.29", "O 90 (In3Ga) 3.56 0.20 0.06", "In 17 (5 O) 3.60 0.23 0.07", "In 0 (6 O) 3.67 0.04 0.15", "Ga 44 (5 O) 3.75 0.00 -0.06"]}, "initial-state_shifts_in_r²SCAN_of_the_cell's_95_O": {"mean_change_from_the_perfect_film_of_the_12_within_4_Å_eV": 0.08, "greatest_eV": {"here": 0.84, "at_the_same_sites_in_the_perfect_film": 1.0}, "number_over_+0.8_eV": {"here": 2, "at_the_same_sites_in_the_perfect_film": 6}}, "rough_addition_to_the_shifts_beside_the_defect_if_it_were_alone,_with_no_background_or_free_carriers,_as_a_point_charge_in_the_film's_calculated_static_permittivity_eV": 0.42, "mean_seconds_for_one_hole_on_16_vCPUs,_with_the_last_two_starting_from_r²SCAN's_orbitals": {"the start in PBEsol": 286, "r²SCAN": 473, "LAK": 550, "HSE06": 2878}, "run_times": ["r²SCAN ground state, with core levels and field gradients, in VASP, 2 runs (167 to 168 atoms): 558 to 626 s each on 16 vCPUs (AMD EPYC).", "single points with a core hole in r²SCAN, then LAK, then HSE06, in VASP, 2 runs (167 atoms): 4,018 to 4,361 s each on 16 vCPUs (AMD EPYC, Intel Xeon).", "LAK ground state, with core levels and field gradients, in VASP (167 atoms): 1,039 s on 16 vCPUs (AMD EPYC).", "HSE06 ground state, with core levels and field gradients, in VASP (167 atoms): 3,130 s on 16 vCPUs (AMD EPYC)."]}